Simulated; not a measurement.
{"formula": "Hf2MnPd", "space_group": "P4/mmm", "property": "Bader charges", "method": {"name": "r²SCAN, with Bader's analysis of the density", "program": "our DFT code", "known_error": "In our tests on over 100 crystals, our DFT code's and VASP's mean charges of an element differed by 0.01 e in the median, and by about 0.3 e at most, in perchlorates, where our DFT code's match a calculation with all the electrons."}, "notes": ["A Bader charge is not an oxidation state: in a salt it's usually smaller, and in an alloy it also counts how the atoms share the space.", "Our own script averages the atoms' charges, and gives any maximum of the density on a bond between two like atoms of a non-metal or metalloid to those atoms.", "Electrons between the atoms, as in an electride, count as an atom's unless the density has a maximum there.", "The values leave out spin–orbit coupling."], "values": {"mean_charges_e": {"Hf": 1.32, "Mn": -1.21, "Pd": -1.44}, "mean_basin_volumes_Å3": {"Hf": 14.3, "Mn": 17.2, "Pd": 21.2}}, "structure": {"cell": {"a": 3.207, "c": 6.514}, "sites": [["Hf", "2g", 0, 0, 0.2321], ["Mn", "1c", 0.5, 0.5, 0], ["Pd", "1d", 0.5, 0.5, 0.5]], "relaxed_in": "r²SCAN", "starting_structure": "a calculated one from the Open Quantum Materials Database"}, "ground_state": {"method": "r²SCAN", "program": "our DFT code", "energy_above_hull_meV_per_atom": 49, "magnetic_order": "none"}, "run_times": {"this_property": ["Our DFT code, r²SCAN single point with Bader charges (4 atoms, 3,150 k-points): 29 s on 4 vCPUs (AMD EPYC)."]}}